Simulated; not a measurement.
{"formula": "LaMg2Zn", "space_group": "F-43m", "property": "relaxed structure and formation energy", "method": {"name": "r²SCAN", "program": "dft", "known_error": "On alloys and other crystals with few anions or none in our tests, it missed measured formation enthalpies by 0.05 eV per atom and volumes by 1.5% on average. Its competing phases and elements may have used any of our builds. Put on one zero, their energies agreed within 0.13 meV per atom in nine of ten, but about one magnetic run in fifty ended in another state."}, "notes": ["A learned potential took the relaxation's first steps, and DFT finished it. No distortion of lower symmetry was looked for, except any that an order of spins or orbitals brings, so the crystal may be unstable against one.", "The hull is built from a list of measured and predicted phases of these elements, in the same method. Most of those were relaxed by a learned potential and then loosely by DFT, which in a few left the potential's cell as it was.", "The states at the Fermi level are averaged over about 0.1 eV.", "A label such as Mg1 counts that element's sites, in the structure's order.", "The formation energy is relative to double hcp La, hcp Mg and hcp Zn.", "Our list of phases has no other structure of this formula, so none was compared."], "structure": {"cell": {"a": 7.259}, "sites": [["La", "4a", 0, 0, 0], ["Mg", "4b", 0.5, 0.5, 0.5], ["Mg", "4c", 0.25, 0.25, 0.25], ["Zn", "4d", 0.75, 0.75, 0.75]], "relaxed_in": "r²SCAN", "before_relaxation": {"source": "a calculated one from the Alexandria database", "space_group": "F-43m", "cell": {"a": 7.276}, "sites": [["La", "4a", 0, 0, 0], ["Mg", "4b", 0.5, 0.5, 0.5], ["Mg", "4c", 0.25, 0.25, 0.25], ["Zn", "4d", 0.75, 0.75, 0.75]]}}, "values": {"formation_energy_eV_per_atom": -0.215, "energy_above_hull_meV_per_atom": 32, "cohesive_energy_eV_per_atom": 2.42, "band_gap_eV": 0.0, "states_at_fermi_level_per_eV_per_atom": 0.44, "unenhanced_sommerfeld_coefficient_mJ_per_K2_per_mol_of_atoms": 1.03, "density_g_per_cm3": 4.39, "volume_Å3_per_atom": 23.91, "magnetic_order": "none", "dimensions_of_bonding": 3, "is_polar": false, "nearest_neighbours_Å": {"La–Mg": 3.14, "La–Zn": 3.14, "Mg–Mg": 3.14}, "neighbours": {"La": "10 Mg (4 at 3.14 and 6 at 3.63 Å) and 4 Zn at 3.14 Å", "Mg1": "4 Mg at 3.14 Å, 4 Zn at 3.14 Å and 6 La at 3.63 Å", "Mg2": "4 La at 3.14 Å and 4 Mg at 3.14 Å", "Zn": "4 La at 3.14 Å and 4 Mg at 3.14 Å"}, "lowest_mixture_of_other_formulas": [{"formula": "LaMg3", "space_group": "Fm-3m", "share_of_atoms": 0.5, "formation_energy_eV_per_atom": -0.152, "structure_is_from": "the Materials Project"}, {"formula": "LaMgZn2", "space_group": "Fm-3m", "share_of_atoms": 0.5, "formation_energy_eV_per_atom": -0.341, "structure_is_from": "the Materials Project"}], "energy_above_that_mixture_meV_per_atom": 32}, "notes_on_the_results": {"notes": ["The relaxed crystal is itself among the listed phases, one from Alexandria.", "No lower state came from starting with parallel or opposed spins."]}, "run_times": {"relaxation_and_ground_state": ["The learned potential PET-MAD, first guess at the structure, which DFT may not use (4 atoms): 15 s on 4 vCPUs (AMD EPYC).", "r²SCAN single point, 9 runs: from 4 s (4 atoms, 432 k-points, light settings) to 13 s (8 atoms, 256 k-points, spin-polarised, light settings) on 4 vCPUs (AMD EPYC), summing to 66 s.", "r²SCAN relaxation, 2 runs (4 atoms, 4 steps): 8 s (432 k-points) and 16 s (13×13×13 k-mesh) on 4 vCPUs (AMD EPYC).", "r²SCAN single point with band energies (4 atoms, 8×8×8 k-mesh, bands at 96 k-points): 11 s on 4 vCPUs (AMD EPYC).", "Together these used 7.7 vCPU-minutes."]}}